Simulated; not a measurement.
{"series": "The ions of VHX3, in the gas", "what_changes": "the ligand X", "about": "These values are gathered from the members' own records, and the series may have further members that aren't given here. A pair of members is compared in the methods that have both. The methods disagree on it if two put it in opposite orders, each by more than any stated margin, and it's otherwise too close to tell if one is within that margin. Signs are counted likewise. A percentage is null where the mean size is within the margin. Agreement between methods doesn't show that they're right.", "quantities": [{"quantity": "the vertical ionisation energy, in eV", "methods_and_checks": ["Single points in PySCF, in a triple-zeta basis with diffuse functions (quadruple zeta for CCSD(T)), on ωB97X-D3(BJ) structures, with a shared spin–orbit shift and, unless the value is vertical, zero-point energy. A member may never have been made. The check that follows covers only the members that are marked as within it. On 24 measured vertical ionisation energies of transition metals' compounds (d⁰ and d¹⁰ halides and oxides, metallocenes and two carbonyls), ωB97M-V is off by a mean of 0.22 eV (2.3%), which passes the limit of 5% that was set beforehand, as do its trends."], "members": [{"member": "VHEt3 (X = Et)", "ωB97M-V": 7.34, "PBE0-D3(BJ)": 7.24, "r²SCAN-D4": 6.96, "B2GP-PLYP-D3(BJ)": 6.89, "CCSD(T)": 7.11}, {"member": "VH(vinyl)3 (X = vinyl, vinyl)", "note": "VH(vinyl)3 has 2 further V–C contacts at a bonding distance (2.23, 2.31 Å) and 2 further V–H contacts at a bonding distance (1.90, 2.03 Å).", "ωB97M-V": 7.16, "PBE0-D3(BJ)": 7.06, "r²SCAN-D4": 6.8, "B2GP-PLYP-D3(BJ)": 6.53, "CCSD(T)": 6.87}, {"member": "VH(NHMe)3 (X = NHMe, methylamido)", "note": "ωB97M-V is 0.48 eV from CCSD(T) for this value, so the main value is unsure. CCSD(T) is unsure, since its triples move it by 0.70 eV for this value.", "ωB97M-V": 7.23, "PBE0-D3(BJ)": 7.08, "r²SCAN-D4": 6.67, "B2GP-PLYP-D3(BJ)": 6.43, "CCSD(T)": 6.75}, {"member": "VH(OEt)3 (X = OEt, ethoxo)", "ωB97M-V": 7.71, "PBE0-D3(BJ)": 7.51, "r²SCAN-D4": 6.98, "B2GP-PLYP-D3(BJ)": 6.86}], "agreement": {"margin": 0.05, "all methods": {"on_each_member's_sign": {"agree": 4, "disagree": 0}, "on_each_pair's_order": {"agree": 4, "disagree": 1, "too_close_to_tell": 1}}, "PBE0-D3(BJ) against ωB97M-V": {"on_each_member's_sign": {"agree": 4, "disagree": 0}, "on_each_pair's_order": {"agree": 5, "disagree": 0, "too_close_to_tell": 1}, "mean_difference": -0.138, "mean_absolute_difference_as_percent_of_the_mean_size": 1.9, "mean_absolute_difference_in_changes_between_members_as_percent_of_their_mean_size": 19.9}, "r²SCAN-D4 against ωB97M-V": {"on_each_member's_sign": {"agree": 4, "disagree": 0}, "on_each_pair's_order": {"agree": 4, "disagree": 1, "too_close_to_tell": 1}, "mean_difference": -0.508, "mean_absolute_difference_as_percent_of_the_mean_size": 6.9, "mean_absolute_difference_in_changes_between_members_as_percent_of_their_mean_size": 73.3}, "B2GP-PLYP-D3(BJ) against ωB97M-V": {"on_each_member's_sign": {"agree": 4, "disagree": 0}, "on_each_pair's_order": {"agree": 4, "disagree": 1, "too_close_to_tell": 1}, "mean_difference": -0.683, "mean_absolute_difference_as_percent_of_the_mean_size": 9.3, "mean_absolute_difference_in_changes_between_members_as_percent_of_their_mean_size": 77.8}, "CCSD(T) against ωB97M-V": {"on_each_member's_sign": {"agree": 3, "disagree": 0}, "on_each_pair's_order": {"agree": 2, "disagree": 1}, "mean_difference": -0.333, "mean_absolute_difference_as_percent_of_the_mean_size": 4.6, "mean_absolute_difference_in_changes_between_members_as_percent_of_their_mean_size": 138.9}}}, {"quantity": "the adiabatic ionisation energy, in eV", "methods_and_checks": ["Single points in PySCF, in a triple-zeta basis with diffuse functions (quadruple zeta for CCSD(T)), on ωB97X-D3(BJ) structures, with a shared spin–orbit shift and, unless the value is vertical, zero-point energy. A member may never have been made. Each ion has the lowest form that any start reached. Other isomers weren't searched for, and may lie lower. The check that follows covers only the members that are marked as within it. On 23 measured adiabatic ionisation energies of transition metals' compounds (small oxides, carbonyls, Cp compounds and three monofluorides), ωB97M-V is off by a mean of 0.22 eV (2.9%), which passes the limit of 5% that was set beforehand, as do its trends."], "members": [{"member": "VHEt3 (X = Et)", "note": "VHEt3⁺ has 3 new V–C contacts at a bonding distance (2.27, 2.34, 2.36 Å), 3 new V–H contacts at a bonding distance (1.91, 1.94, 2.11 Å) and 1 new C–H contact at a bonding distance (1.12 Å). So this value isn't comparable with an intact ion's.", "ωB97M-V": 5.55, "PBE0-D3(BJ)": 5.49, "r²SCAN-D4": 5.74, "B2GP-PLYP-D3(BJ)": 5.68, "CCSD(T)": 5.68}, {"member": "VH(vinyl)3 (X = vinyl, vinyl)", "note": "VH(vinyl)3 has 2 further V–C contacts at a bonding distance (2.23, 2.31 Å) and 2 further V–H contacts at a bonding distance (1.90, 2.03 Å). VH(vinyl)3⁺ has 1 new V–C contact at a bonding distance (2.37 Å), 1 new C–H contact at a bonding distance (1.15 Å) and 1 new C–C contact at a bonding distance (1.40 Å). So this value isn't comparable with an intact ion's.", "ωB97M-V": 4.1, "PBE0-D3(BJ)": 3.93, "r²SCAN-D4": 4.26, "B2GP-PLYP-D3(BJ)": 4.3, "CCSD(T)": 4.4}, {"member": "VH(NHMe)3 (X = NHMe, methylamido)", "note": "ωB97M-V is 0.45 eV from CCSD(T) for this value, so the main value is unsure. CCSD(T) is unsure, since its triples move it by 0.65 eV for this value.", "ωB97M-V": 6.53, "PBE0-D3(BJ)": 6.4, "r²SCAN-D4": 6.05, "B2GP-PLYP-D3(BJ)": 5.78, "CCSD(T)": 6.08}, {"member": "VH(OEt)3 (X = OEt, ethoxo)", "note": "VH(OEt)3⁺ has 1 stretched or broken V–H bond (2.69 Å) and 1 new O–H contact at a bonding distance (0.97 Å). So this value isn't comparable with an intact ion's.", "ωB97M-V": 6.09, "PBE0-D3(BJ)": 6.07, "r²SCAN-D4": 6.44, "B2GP-PLYP-D3(BJ)": 6.2}], "agreement": {"margin": 0.05, "all methods": {"on_each_member's_sign": {"agree": 4, "disagree": 0}, "on_each_pair's_order": {"agree": 5, "disagree": 1}}, "PBE0-D3(BJ) against ωB97M-V": {"on_each_member's_sign": {"agree": 4, "disagree": 0}, "on_each_pair's_order": {"agree": 6, "disagree": 0}, "mean_difference": -0.095, "mean_absolute_difference_as_percent_of_the_mean_size": 1.7, "mean_absolute_difference_in_changes_between_members_as_percent_of_their_mean_size": 6.6}, "r²SCAN-D4 against ωB97M-V": {"on_each_member's_sign": {"agree": 4, "disagree": 0}, "on_each_pair's_order": {"agree": 5, "disagree": 1}, "mean_difference": 0.055, "mean_absolute_difference_as_percent_of_the_mean_size": 5.3, "mean_absolute_difference_in_changes_between_members_as_percent_of_their_mean_size": 32.2}, "B2GP-PLYP-D3(BJ) against ωB97M-V": {"on_each_member's_sign": {"agree": 4, "disagree": 0}, "on_each_pair's_order": {"agree": 5, "disagree": 1}, "mean_difference": -0.0775, "mean_absolute_difference_as_percent_of_the_mean_size": 5.3, "mean_absolute_difference_in_changes_between_members_as_percent_of_their_mean_size": 36.7}, "CCSD(T) against ωB97M-V": {"on_each_member's_sign": {"agree": 3, "disagree": 0}, "on_each_pair's_order": {"agree": 3, "disagree": 0}, "mean_difference": -0.00667, "mean_absolute_difference_as_percent_of_the_mean_size": 5.4, "mean_absolute_difference_in_changes_between_members_as_percent_of_their_mean_size": 30.9}}}, {"quantity": "the adiabatic electron affinity, in eV", "methods_and_checks": ["Single points in PySCF, in a triple-zeta basis with diffuse functions (quadruple zeta for CCSD(T)), on ωB97X-D3(BJ) structures, with a shared spin–orbit shift and, unless the value is vertical, zero-point energy. A member may never have been made. Each ion has the lowest form that any start reached. Other isomers weren't searched for, and may lie lower. The check that follows covers only the members that are marked as within it. On 36 measured adiabatic electron affinities of transition metals' compounds (mostly oxides and carbonyls, with only two halides), ωB97M-V is off by a mean of 0.20 eV (9.8%), which passes the limit of 12% that was set beforehand, as do its trends."], "members": [{"member": "VHEt3 (X = Et)", "ωB97M-V": 1.74, "PBE0-D3(BJ)": 1.58, "r²SCAN-D4": 1.38, "B2GP-PLYP-D3(BJ)": 1.46, "CCSD(T)": 1.56}, {"member": "VH(vinyl)3 (X = vinyl, vinyl)", "note": "VH(vinyl)3 has 2 further V–C contacts at a bonding distance (2.23, 2.31 Å) and 2 further V–H contacts at a bonding distance (1.90, 2.03 Å). VH(vinyl)3⁻ has 2 stretched or broken V–H bonds (3.18 Å). So this value isn't comparable with an intact ion's.", "ωB97M-V": 2.13, "PBE0-D3(BJ)": 1.98, "r²SCAN-D4": 1.77, "B2GP-PLYP-D3(BJ)": 1.78, "CCSD(T)": 1.84}, {"member": "VH(NHMe)3 (X = NHMe, methylamido)", "ωB97M-V": 1.02, "PBE0-D3(BJ)": 0.81, "r²SCAN-D4": 0.58, "B2GP-PLYP-D3(BJ)": 0.59, "CCSD(T)": 0.71}, {"member": "VH(OEt)3 (X = OEt, ethoxo)", "ωB97M-V": 1.63, "PBE0-D3(BJ)": 1.47, "r²SCAN-D4": 1.2, "B2GP-PLYP-D3(BJ)": 1.26}], "agreement": {"margin": 0.05, "all methods": {"on_each_member's_sign": {"agree": 4, "disagree": 0}, "on_each_pair's_order": {"agree": 6, "disagree": 0}}, "PBE0-D3(BJ) against ωB97M-V": {"on_each_member's_sign": {"agree": 4, "disagree": 0}, "on_each_pair's_order": {"agree": 6, "disagree": 0}, "mean_difference": -0.17, "mean_absolute_difference_as_percent_of_the_mean_size": 10.4, "mean_absolute_difference_in_changes_between_members_as_percent_of_their_mean_size": 5.2}, "r²SCAN-D4 against ωB97M-V": {"on_each_member's_sign": {"agree": 4, "disagree": 0}, "on_each_pair's_order": {"agree": 6, "disagree": 0}, "mean_difference": -0.397, "mean_absolute_difference_as_percent_of_the_mean_size": 24.4, "mean_absolute_difference_in_changes_between_members_as_percent_of_their_mean_size": 9.0}, "B2GP-PLYP-D3(BJ) against ωB97M-V": {"on_each_member's_sign": {"agree": 4, "disagree": 0}, "on_each_pair's_order": {"agree": 6, "disagree": 0}, "mean_difference": -0.357, "mean_absolute_difference_as_percent_of_the_mean_size": 21.9, "mean_absolute_difference_in_changes_between_members_as_percent_of_their_mean_size": 13.7}, "CCSD(T) against ωB97M-V": {"on_each_member's_sign": {"agree": 3, "disagree": 0}, "on_each_pair's_order": {"agree": 3, "disagree": 0}, "mean_difference": -0.26, "mean_absolute_difference_as_percent_of_the_mean_size": 16.0, "mean_absolute_difference_in_changes_between_members_as_percent_of_their_mean_size": 11.7}}}, {"quantity": "the peak of the total cross section for ionisation by electrons, in Å²", "methods_and_checks": ["The binary-encounter-Bethe (BEB) model, on PySCF's Hartree–Fock orbitals with its threshold moved to DFT's ionisation energy, or on G₀W₀'s levels from ωB97X-D3(BJ). Both have core potentials beyond Ne. On 1 measured peak cross section of a transition metal's compound, BEB on Hartree–Fock's levels is off by 0.30 Å² (2.0%), but that is too few to judge."], "members": [{"member": "VHEt3 (X = Et)", "BEB on Hartree–Fock's levels": 20.9, "BEB on G₀W₀'s levels": 23.9}, {"member": "VH(vinyl)3 (X = vinyl, vinyl)", "note": "VH(vinyl)3 has 2 further V–C contacts at a bonding distance (2.23, 2.31 Å) and 2 further V–H contacts at a bonding distance (1.90, 2.03 Å).", "BEB on Hartree–Fock's levels": 18.7, "BEB on G₀W₀'s levels": 21.1}, {"member": "VH(NHMe)3 (X = NHMe, methylamido)", "BEB on Hartree–Fock's levels": 19.5, "BEB on G₀W₀'s levels": 22.5}, {"member": "VH(OEt)3 (X = OEt, ethoxo)", "BEB on Hartree–Fock's levels": 23.4, "BEB on G₀W₀'s levels": 27.4}], "agreement": {"BEB on G₀W₀'s levels against BEB on Hartree–Fock's levels": {"on_each_member's_sign": {"agree": 4, "disagree": 0}, "on_each_pair's_order": {"agree": 6, "disagree": 0}, "mean_difference": 3.1, "mean_absolute_difference_as_percent_of_the_mean_size": 15.0, "mean_absolute_difference_in_changes_between_members_as_percent_of_their_mean_size": 31.0}}}, {"quantity": "the mean static electronic polarisability, in Å³", "methods_and_checks": ["ωB97M-V without its VV10 term, in PySCF, with all electrons in x2c-TZVPPall and diffuse functions. The polarisability is the electronic part alone, from the dipole in small static fields. The check that follows covers only the members that are marked as within it. On 16 measured polarisabilities (of hydrides, halides, three metallocenes and OsO4), ωB97M-V is off by a mean of 0.31 Å³ (3.6%), which passes the limit of 6% that was set beforehand, as do its trends."], "members": [{"member": "VHEt3 (X = Et)", "ωB97M-V": 18.4}, {"member": "VH(vinyl)3 (X = vinyl, vinyl)", "note": "VH(vinyl)3 has 2 further V–C contacts at a bonding distance (2.23, 2.31 Å) and 2 further V–H contacts at a bonding distance (1.90, 2.03 Å).", "ωB97M-V": 16.8}, {"member": "VH(NHMe)3 (X = NHMe, methylamido)", "ωB97M-V": 16.5}, {"member": "VH(OEt)3 (X = OEt, ethoxo)", "ωB97M-V": 19.2}]}]}